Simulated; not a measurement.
{"formula": "CaMn2(P2O7)2", "space_group": "P1", "property": "orbital make-up of the electronic states", "method": {"name": "r²SCAN+U (U = 1.7 eV on Mn), with Löwdin's projections of the states", "program": "our DFT code", "known_error": "In our tests on eleven compounds of Cr to Ni, VASP's U, which acts on other orbitals than our DFT code's, gave the d states 1 to 9 points more of the valence edge, in one made the lowest empty state another band's, and moved the d states' centre up by up to 0.4 eV and the anion's p down by up to 0.6 in the five where those were compared, while another choice of orbitals often changes a share by 10 to 60% of itself."}, "notes": ["Our DFT code projects the states on free atoms' orbitals, made orthogonal by Löwdin's method, and our own script averages over energy, so counts and shares are approximate.", "A shell's centre is the mean energy of the middle 80% of its filled states, over all its element's atoms, and its marks are the means around their 10% and 90% points. Its count includes its share of the bonds, so a formally empty shell has one too.", "What a shell has below the lowest energy that is counted, as in the 2s bands of N, O and F, is left out, so its count can be short.", "Energies are from the valence-band top, and states are counted down to −12 eV. A shell may have gaps between its marks, so its centre is a mean and needn't be a level. Weight in a distant band can pull a mark far out, and the centre too.", "The U lowers the filled states of the shell that it acts on and raises the empty ones, so these figures depend on its size.", "The shares of the highest filled and the lowest empty state are means over any states that are degenerate with them. Those within 0.3 eV can differ, since a flatter band nearby can outweigh that state.", "The rest of the states lies in shells that aren't named, such as most elements' outer s, or in no orbital, as between the atoms. Most metals' empty p shells aren't projected on, so their neighbours' counts and shares take in part of that weight.", "The empty d shell of Ca is projected on for the shares, and not for the counts.", "The d shell of Ca is wide enough to take in part of the neighbours' states, so its weight in the filled states can be too high.", "The remaining notes are on the crystal's structure and ground state.", "In our tests on oxides, the gap in r²SCAN with a U missed measured ones by 0.5 eV on average, and was about as often too wide as too narrow.", "r²SCAN+U can choose the wrong magnetic order, or give one to a crystal that really has none."], "caution": "The crystal's structure or ground state is in some doubt; see the notes after the results.", "values": {"filled_shells": {"Mn 3d": {"electrons_per_atom": 4.9, "centre_eV": -3.55, "lower_mark_eV": -6.4, "upper_mark_eV": -0.9}, "P 3p": {"electrons_per_atom": 1.1, "centre_eV": -5.71, "lower_mark_eV": -9.3, "upper_mark_eV": -2.1}, "O 2p": {"electrons_per_atom": 5.1, "centre_eV": -3.35, "lower_mark_eV": -7.3, "upper_mark_eV": -0.8}}, "shares_within_0.3_eV_of_the_valence_band_top_percent": {"O 2p": 85, "Mn 3d": 10, "P 3p": 2, "the rest": 3}, "shares_within_0.3_eV_of_the_conduction_band_bottom_percent": {"Mn 3d": 56, "O 2p": 34, "P 3p": 1, "the rest": 9}, "shares_of_the_highest_filled_state_percent": {"O 2p": 91, "Mn 3d": 5, "P 3p": 2, "the rest": 2}, "shares_of_the_lowest_empty_state_percent": {"Mn 3d": 54, "O 2p": 36, "P 3p": 1, "the rest": 9}}, "structure": {"cell": {"a": 5.027, "b": 6.824, "c": 8.61, "alpha": 101.14, "beta": 103.92, "gamma": 105.01}, "sites": [["Ca", "1a", -0.0138, -0.0088, -0.0262], ["Mn", "1a", 0.3555, 0.6401, 0.8815], ["Mn", "1a", 0.9422, 0.1808, 0.607], ["P", "1a", 0.4122, 0.2599, 0.3917], ["P", "1a", 0.5339, 0.1966, 0.8733], ["P", "1a", 0.7941, 0.6548, 0.6303], ["P", "1a", 0.9198, 0.6081, 0.1222], ["O", "1a", 0.023, 0.5441, 0.6818], ["O", "1a", 0.0591, 0.6481, 0.2993], ["O", "1a", 0.1161, 0.683, 0.0162], ["O", "1a", 0.228, 0.2103, 0.5034], ["O", "1a", 0.2544, 0.2142, 0.2125], ["O", "1a", 0.2792, 0.2831, 0.8303], ["O", "1a", 0.4435, 0.9946, 0.9237], ["O", "1a", 0.5803, 0.5116, 0.4573], ["O", "1a", 0.6495, 0.1546, 0.4177], ["O", "1a", 0.6294, 0.6651, 0.7592], ["O", "1a", 0.6786, 0.7111, 0.076], ["O", "1a", 0.6953, 0.1694, 0.7487], ["O", "1a", 0.7646, 0.3567, 0.0387], ["O", "1a", 0.9321, 0.8744, 0.6257]], "relaxed_in": "r²SCAN+U (U = 1.7 eV on Mn)", "starting_structure": "a calculated one from the Materials Project"}, "ground_state": {"method": "r²SCAN+U", "program": "our DFT code", "energy_above_hull_meV_per_atom": 86, "magnetic_order": "antiferromagnetic"}, "notes_on_the_results": {"notes": ["The remaining notes are on the crystal's structure and ground state.", "Another structure of this formula, one from the Materials Project in space group P1 too but with its atoms arranged differently, lies 58 meV per atom below the crystal.", "The electrons with a U may settle in several states, and this is the lowest that a search found in this cell."]}, "run_times": {"this_property": ["Our DFT code, r²SCAN+U single point with density of states, 2 runs (42 atoms, 45 k-points, 420-point k-mesh for the density of states, spin-polarised): 9.7 to 24 min each on 16 vCPUs.", "Of these, the runs added for the analysis of the shells (methods run: r²SCAN+U) used 2.6 vCPU-hours.", "Of these, the runs added for the analysis of the band edges (methods run: r²SCAN+U) used 6.4 vCPU-hours.", "A calculation may also rest on runs that weren't added for it."]}}